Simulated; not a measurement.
{"formula": "Ca4Pd2Al3", "space_group": "C2/m", "property": "Bader charges", "method": {"name": "r²SCAN, with Bader's analysis of the density", "program": "our DFT code", "known_error": "In our tests on over 100 crystals, our DFT code's and VASP's mean charges of an element differed by 0.01 e in the median, and by about 0.3 e at most, in perchlorates, where our DFT code's match a calculation with all the electrons."}, "notes": ["Sites are numbered by element in the order of the structure's list, and are given only where an element's atoms differ by 0.05 e or more.", "A Bader charge is not an oxidation state: in a salt it's usually smaller, and in an alloy it also counts how the atoms share the space.", "Our own script averages the atoms' charges, and gives any maximum of the density on a bond between two like atoms of a non-metal or metalloid to those atoms.", "Electrons between the atoms, as in an electride, count as an atom's unless the density has a maximum there."], "values": {"mean_charges_e": {"Ca": 1.26, "Pd": -2.54, "Al": 0.01}, "charges_of_unlike_sites_e": {"Al1": 0.86, "Al2": -0.42}, "mean_basin_volumes_Å3": {"Ca": 17.2, "Pd": 34.9, "Al": 27.4}}, "structure": {"cell": {"a": 15.77, "b": 4.058, "c": 7.289, "beta": 108.85}, "sites": [["Ca", "4i", 0.2308, 0, 0.1839], ["Ca", "4i", 0.418, 0, 0.6212], ["Pd", "4i", 0.4103, 0, 0.0584], ["Al", "2a", 0, 0, 0], ["Al", "4i", 0.0925, 0, 0.7282]], "relaxed_in": "r²SCAN", "starting_structure": "a calculated one from the Alexandria database"}, "ground_state": {"method": "r²SCAN", "program": "our DFT code", "energy_above_hull_meV_per_atom": 59, "magnetic_order": "none"}, "run_times": {"this_property": ["Our DFT code, r²SCAN single point with Bader charges (9 atoms, 432 k-points): 15 s on 16 vCPUs (AMD EPYC)."]}}